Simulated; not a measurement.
{"formula": "Sb4Te3Se3", "space_group": "Cm", "property": "band gap under pressure", "method": {"name": "r²SCAN+rVV10, from cells of slightly less and more volume with the shape and atoms relaxed, at 0 K", "program": "dft", "known_error": "In our tests of r²SCAN on nine mostly stiff crystals without moments, the gap's dE/d ln V was on average 1.0 eV from the measured one and its dE/dP 7 meV per GPa, though a soft crystal's error per GPa can be many times that."}, "notes": ["Its molecules, chains or layers are only weakly bound to one another, so the modulus, and any slope per GPa, is rough.", "The remaining notes are on the crystal's structure and ground state.", "Without spin–orbit coupling, a narrow gap in r²SCAN+rVV10 of a compound of Sb, Te, Hg or Tl can be too wide as well as too narrow.", "With spin–orbit coupling a gap in r²SCAN+rVV10 is usually too narrow, so it needn't be nearer the real one than the gap without."], "caution": "Some of these results are doubtful; see the notes after them.", "values": {"gap_slope_with_pressure_meV_per_GPa": null, "gap_slope_with_log_volume_eV": null, "least_direct_gap_slope_with_log_volume_eV": null, "hydrostatic_bulk_modulus_GPa": 28.1}, "structure": {"cell": {"a": 20.249, "b": 4.159, "c": 7.199, "beta": 96.97}, "sites": [["Sb", "2a", 0, 0, 0], ["Sb", "2a", 0.18, 0, 0.3885], ["Sb", "2a", 0.4971, 0, 0.4998], ["Sb", "2a", 0.6774, 0, 0.8991], ["Te", "2a", 0.4119, 0, 0.807], ["Te", "2a", 0.7654, 0, 0.5897], ["Te", "2a", 0.9111, 0, 0.3008], ["Se", "2a", 0.0897, 0, 0.6987], ["Se", "2a", 0.253, 0, 0.088], ["Se", "2a", 0.5885, 0, 0.1969]], "relaxed_in": "r²SCAN+rVV10", "starting_structure": "a calculated one from the Materials Project"}, "ground_state": {"method": "r²SCAN+rVV10", "program": "dft", "energy_above_hull_meV_per_atom": 3, "band_gap_eV": 0.23, "band_gap_with_spin_orbit_eV": 0.0, "magnetic_order": "none"}, "notes_on_the_results": {"notes": ["With 1% less and more volume (steps of 0.01 in ln V), and the shape and atoms relaxed, the pressure changes by +0.30 and −0.27 GPa, which is a bulk modulus of 28.1 GPa. Each 1% of volume changes a by 0.69%, b by 0.15% and c by 0.15%, and the angles too.", "The r²SCAN+rVV10 gap changes by −10 meV when squeezed and by +17 meV when stretched. Those make no single slope. The squeezed side alone gives a dE/d ln V of 1.00 eV and the stretched side 1.66, and neither counts as a result.", "The least direct gap changes by −10 meV when squeezed and by +17 meV when stretched. Those make no single slope. The squeezed side alone gives a dE/d ln V of 1.00 eV and the stretched side 1.66, and neither counts as a result.", "Spin–orbit coupling closes the gap in r²SCAN+rVV10, so these values, which leave it out, may be far off."]}, "run_times": {"this_property": ["r²SCAN+rVV10 relaxation in a fixed cell, 9 runs (10 atoms, 144 k-points): from 17 s (1 step) to 46 s (6 steps) on 16 vCPUs, summing to 5.1 min.", "r²SCAN+rVV10 single point with band energies, 3 runs (10 atoms, 100 k-points, bands at 127 k-points): 19 to 26 s each on 16 vCPUs (AMD EPYC), summing to 68 s.", "Together these used 1.7 vCPU-hours."]}}